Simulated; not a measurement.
{"formula": "B6P", "space_group": "R-3m", "property": "a U for most anions' p and metals' d shells, and the gap", "method": {"name": "ACBN0, starting from the crystal as relaxed in r²SCAN", "program": "Octopus 16.4; Quantum ESPRESSO 7.5", "run_in": "PBEsol+U by ACBN0", "as_run": ["Octopus calculated a U, less its J, for each shell below, from its own orbitals and occupations by ACBN0, self-consistently in PBEsol, without spin or spin–orbit coupling and with no atom moved."], "by_quantity": ["band gap: PBEsol with ACBN0's U's"], "in_general": "ACBN0 gives most anions' p shells and most metals' filled or filling d shells a U, from their Hartree–Fock energy, self-consistently in PBEsol without spin–orbit coupling. Its orbitals aren't orthogonalised, which can change gaps by 1 eV. A magnet starts from its ground state's order, and its orbitals' states aren't searched. On 67 crystals, four magnetic, our tests missed measured gaps by 0.5 eV on average, and by up to 2.4. Octopus calculates the U's and the bands, and Quantum ESPRESSO checks the gap with the same U's. Our own scripts read the gaps from them."}, "notes": ["Octopus calculated a U, less its J, for each shell below, from its own orbitals and occupations by ACBN0, self-consistently in PBEsol, without spin or spin–orbit coupling and with no atom moved.", "Hubbard U: P 3p 0.80 eV. No other shell gets one. A state counts towards a U by its share on that shell, so the U is smaller, often by half, where the shell's band mixes with another.", "The band edges were sought on the k-mesh, and at the ground state's own edges and nearest valleys."], "structure": {"cell": {"a": 5.98, "c": 11.829}, "sites": [["B", "18h", 0.1046, 0.8954, 0.3826], ["B", "18h", 0.1555, 0.8445, 0.5284], ["P", "6c", 0, 0, 0.0949]], "relaxed_in": "r²SCAN", "starting_structure": "a calculated one from the Materials Project"}, "values": {"band_gap_by_ACBN0_in_eV": 2.38, "mean_U_of_the_most_electronegative_anion's_p_shell_by_ACBN0_in_eV": 0.8}, "notes_on_the_results": {"notes": ["Band gap: those U's give 2.38 eV (Quantum ESPRESSO, which checks it, gives 2.38 eV). It is indirect, and the least direct one is 2.41 eV. In plain PBEsol, on the same structure, the gap is 2.40 eV."]}, "run_times": {"this_calculation": ["Octopus, PBEsol ACBN0 self-consistent DFT+U ground state with a second run without U (14 atoms, 4×4×4 k-mesh, 32×32×32 real-space grid): 5.3 min on 16 vCPUs (AMD EPYC)."]}}